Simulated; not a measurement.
{"formula": "HgCoNpO6", "space_group": "P-31c", "property": "band gap", "method": {"name": "HSE06, without phonons or spin–orbit coupling, but for the values that name the coupling", "program": "dft", "known_error": "In our three tests on gaps that end in an empty f level, HSE06 without spin–orbit coupling lay 0 to 1.1 eV above the measured optical gap."}, "notes": ["If this gap lies between the filled and the empty d levels of Co, HSE06 may overstate it, since in pyrite it sets such levels over 1 eV farther apart than GW does (Zhang and Jiang, 2021, Front. Chem. 9, 747972).", "The change that spin–orbit coupling makes to the gap is from HSE06 made self-consistent with it.", "The remaining notes are on the crystal's structure and ground state.", "The ground state's two gaps alone don't show whether spin–orbit coupling has inverted the bands."], "values": {"band_gap_eV": 2.03, "gap_type": "direct", "valence_top_at": "Γ", "conduction_bottom_at": "Γ", "least_direct_gap_eV": 2.03, "band_gap_with_spin_orbit_eV": 1.63, "least_direct_gap_with_spin_orbit_eV": 1.63}, "structure": {"cell": {"a": 5.176, "c": 9.882}, "sites": [["Hg", "2b", 0, 0, 0], ["Co", "2c", "1/3", "2/3", 0.25], ["Np", "2d", "2/3", "1/3", 0.25], ["O", "12i", 0.0159, 0.3705, 0.1432]], "relaxed_in": "r²SCAN+U (U = 2.3 eV on Co)", "starting_structure": "a calculated one from the Alexandria database"}, "ground_state": {"method": "r²SCAN+U", "program": "dft", "energy_above_hull_meV_per_atom": 104, "band_gap_eV": 0.45, "band_gap_with_spin_orbit_eV": 0.16, "magnetic_order": "none"}, "run_times": {"this_property": ["HSE06 single point with band energies (18 atoms, 75 k-points, bands at 3 k-points): 92 s on 16 vCPUs (AMD EPYC).", "r²SCAN single point, 2 runs (18 atoms): 5 s (48 k-points) and 10 s (196 k-points) on 4 vCPUs (AMD EPYC).", "r²SCAN single point with band energies (18 atoms, 144 k-points, bands at 72 k-points): 7 s on 16 vCPUs (AMD EPYC).", "r²SCAN single point with band energies (18 atoms, 144 k-points, bands at 3 k-points): 10 s on 4 vCPUs (AMD EPYC).", "r²SCAN+SOC single point with band energies (18 atoms, 75 k-points, with a search for the band edges over many further k-points): 2.1 min on 16 vCPUs (AMD EPYC).", "HSE06+SOC single point with band energies (18 atoms, 75 k-points, bands at 1 k-point): 3.8 min on 32 vCPUs (AMD EPYC).", "Together these used 3.1 vCPU-hours."]}}